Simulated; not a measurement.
{"formula": "PtBe5", "space_group": "F-43m", "property": "electronic permittivity and Born charges", "method": {"name": "HSE06 perturbation theory, with the ions held, on the structure from r²SCAN", "program": "dft", "known_error": "In our tests of HSE06 on 19 crystals without moments, the electronic permittivity was typically 2% from the measured one, and at worst 35% too low."}, "notes": ["The indices and the reflectance, at normal incidence, hold well below the gap and above the vibrations, and the polarisability is by Clausius and Mossotti's relation.", "Tensors have x along a and y in the plane of a and b, and a Born tensor is that of the atom at its site's listed position, with a row for each direction of the field. An element's sites are numbered in the structure's order.", "The structure's stability wasn't tested in HSE06.", "The values leave out spin–orbit coupling.", "The remaining notes are on the crystal's structure and ground state.", "In an intermetallic compound, boride, carbide or silicide of a transition metal, the gap in r²SCAN can be too wide as well as too narrow."], "caution": "Some of these results are doubtful; see the notes after them.", "values": {"electronic_permittivity": 18.1, "refractive_index": 4.26, "principal_refractive_indices": [4.26, 4.26, 4.26], "birefringence": 0.0, "reflectance_below_the_gap": 0.384, "electronic_polarisability_Å3_per_formula_unit": 10.8, "electronic_permittivity_tensor": [[18.1, 0, 0], [0, 18.1, 0], [0, 0, 18.1]], "born_charges_e": [{"site": "Pt", "mean": -5.19}, {"site": "Be1", "mean": 2.44}, {"site": "Be2", "mean": 0.69, "tensor": [[0.69, 0.01, 0.01], [0.01, 0.69, 0.01], [0.01, 0.01, 0.69]]}]}, "structure": {"cell": {"a": 5.961}, "sites": [["Pt", "4a", 0, 0, 0], ["Be", "4c", 0.25, 0.25, 0.25], ["Be", "16e", 0.6245, 0.6245, 0.6245]], "relaxed_in": "r²SCAN", "starting_structure": "a calculated one from the Materials Project"}, "ground_state": {"method": "r²SCAN", "program": "dft", "energy_above_hull_meV_per_atom": 0, "magnetic_order": "none"}, "notes_on_the_results": {"notes": ["Where the gap without exact exchange is narrow or closed, as it is here, HSE06's electronic permittivity can be far off."]}, "run_times": {"this_property": ["HSE06 single point (6 atoms, 5×5×5 k-mesh): 6 s on 16 vCPUs (AMD EPYC).", "HSE06 DFPT permittivity and Born charges with their ground state (6 atoms, 5×5×5 k-mesh, 10×10×10 k-mesh for the field's response in a reduced basis, 14×14×14 k-mesh for the sum of the electric susceptibility, 3×3×3 k-mesh for the exact exchange in that response): 61 s on 16 vCPUs (AMD EPYC).", "Together these used 18 vCPU-minutes."]}}